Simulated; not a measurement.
{"formula": "Cs3NaZn2Sn2", "space_group": "Pm", "property": "refractive index and optical absorption", "method": {"name": "r²SCAN by independent particles, moved to HSE06's gap, without excitons, local fields, phonons or spin–orbit coupling", "program": "dft", "known_error": "In our tests on 54 crystals with direct gaps over 1.2 eV, it missed the refractive index measured below the gap by 3% on average, while Abbe numbers were about a quarter too high, and absorption near the edge was often only half the measured."}, "notes": ["Coordinates of k are in the reciprocal axes of the conventional cell."], "caution": "The crystal's structure or ground state is in some doubt; see the notes after the results.", "structure": {"cell": {"a": 6.888, "b": 6.237, "c": 7.807, "beta": 105.14}, "sites": [["Cs", "1a", 0, 0, 0], ["Cs", "1a", 0.3725, 0, 0.6992], ["Cs", "1b", 0.1301, 0.5, 0.3613], ["Na", "1b", 0.7363, 0.5, 0.6507], ["Zn", "2c", 0.5912, 0.2322, 0.2186], ["Sn", "1a", 0.8052, 0, 0.4728], ["Sn", "1b", 0.4516, 0.5, 0.9635]], "relaxed_in": "r²SCAN", "starting_structure": "a calculated one from the Open Quantum Materials Database"}, "values": {"refractive_index_at_long_wavelengths": 3.19, "electronic_permittivity": 10.2, "refractive_index_at_589_nm": 3.13, "refractive_index_at_589_nm_by_polarisation": {"at 32° from c": 3.15, "at 17° from a": 2.75, "along b": 3.55}, "birefringence_at_long_wavelengths": 0.721, "birefringence_at_589_nm": 0.801, "abbe_number": null, "onset_of_direct_absorption_at_1_per_μm_eV": 0.76, "onset_above_band_gap_eV": 0.19, "onset_of_direct_absorption_at_10_per_μm_eV": 1.57, "direct_absorption_at_589_nm_per_μm": 43, "efficiency_of_an_ideal_solar_cell_0.5_μm_thick_by_direct_absorption_percent": 15.9}, "ground_state": {"method": "r²SCAN", "program": "dft", "energy_above_hull_meV_per_atom": 46, "magnetic_order": "none"}, "notes_on_the_results": {"notes": ["Every transition is moved up by 0.19 eV, which makes the least direct gap 0.62 eV, as in HSE06. The band gap in HSE06 is 0.57 eV, and without phonons nothing is absorbed between the two.", "The transition across r²SCAN's least direct gap, at the zone-boundary point k = (0, 0, 0.5), is forbidden or nearly so: its Kane energy 2|p|²/m is under 0.01 eV. The first transition at that point whose mean Kane energy is 1 eV or more lies 1.91 eV higher.", "Some polarisation reaches 1 per μm at 0.65 eV, and at 0.88 eV all of them do, a spread of 0.23 eV. The first polarisation lies at 48° from c and the last at 25° from c, 74° apart.", "Up to 8 eV, the mean ε₂, smoothed by 0.1 eV, has peaks of 14 at 2.0 eV and 12 at 2.9 eV.", "Light of 589 nm lies above the direct gap, so the index there is the real part of a complex one, which we haven't tested and which can change fast with the wavelength. The mean index doesn't rise from 656 nm to 486, where it is 4.13 and 2.70, so it has no Abbe number.", "Sunlight (AM1.5G) offers 63.7 mA/cm² above the band gap of 0.57 eV, of which a film 500 nm thick on a mirror, with no reflection at its front, absorbs 57.0. With only the radiative loss of a perfect absorber with that gap, a film's efficiency would be 15.9%.", "The onsets share the error of HSE06's gap. In our tests on 27 semiconductors to which it gave under 1 eV, HSE06 missed the measured gap by 0.2 eV on average.", "The remaining notes are on the crystal's structure and ground state.", "The crystal's relaxation moved far from the starting structure.", "In r²SCAN, a gap as narrow as this crystal's is often half the real one, or less."]}, "run_times": {"this_property": ["HSE06 single point with band energies (8 atoms, 48 k-points, bands at 5 k-points): 30 s on 16 vCPUs (Intel Xeon).", "r²SCAN single point with independent-particle optics (8 atoms, 96 k-points, 48-point k-mesh for the optics, 99 bands, k·p interpolation between the k-points): 2.0 min on 4 vCPUs (Intel Xeon).", "r²SCAN single point with independent-particle optics (8 atoms, 96 k-points, 1 k-point for the optics, 12 empty bands): 67 s on 4 vCPUs (Intel Xeon).", "Together these used 20 vCPU-minutes."]}}